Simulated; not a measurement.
{"formula": "SrMo6S8", "space_group": "R-3", "property": "surface energy and work function", "of": {"face": "(1 1 -2 0)", "termination": "S, with S at 1.20 Å beneath it as cut"}, "method": {"name": "r²SCAN on a slab", "program": "dft", "known_error": "In our r²SCAN tests on four faces of Fe and Ni, work functions were 0.25 to 1.0 eV too low, and Fe's mean surface energy matched measurement; other magnets' are untested."}, "notes": ["The slab was started in the crystal's magnetic order, and no other was tried at the face.", "The surface stress is rough: in our test on one face of a metal, it went from 0.8 to 1.9 N/m with the mesh and the thickness.", "The cut isn't flat, but goes round some atoms.", "The cut breaks 6.4 Mo–S (2.63 Å) and 6.4 Sr–S (3.18 Å) bonds per nm², for the two new faces together.", "The slab is bare and stoichiometric. A learned potential (PET-OMat) chose its cut and starting positions, from which r²SCAN relaxed it. A reconstruction may have been missed, and no other thickness was tried."], "caution": "The crystal's structure or ground state is in some doubt; see the notes after the results.", "values": {"surface_energy_J_per_m2": 0.53, "work_function_eV": 5.22, "tensile_surface_stress_averaged_over_directions_N_per_m": 0.5, "outer_atoms_move_out_from_slab_middle_A": {"S": 0.05}}, "structure": {"cell": {"a": 9.314, "c": 11.624}, "sites": [["Sr", "3a", 0, 0, 0], ["Mo", "18f", 0.0134, 0.1704, 0.4053], ["S", "6c", 0, 0, 0.2467], ["S", "18f", 0.0115, 0.3768, 0.2517]], "relaxed_in": "r²SCAN", "starting_structure": "a measured one from the Crystallography Open Database", "slab": {"atoms": 45, "thickness_A": 14.0, "surface_cell": {"a": 6.63, "b": 9.43, "gamma": 89.0}}}, "ground_state": {"method": "r²SCAN", "program": "dft", "energy_above_hull_meV_per_atom": 0, "magnetic_order": "ferromagnetic", "kind_of_order_is_decided_in_this_method": false}, "notes_on_the_results": {"notes": ["The remaining notes are on the crystal's structure and ground state.", "The magnetic order is undecided, since a rougher run with opposed spins, which are slight within the atomic spheres, ended near or below parallel spins and wasn't followed up. DFT often gives a metal weak moments that the real one lacks, so this one's may not be real.", "The ground state's Fermi level lies about 0.4 eV below a gap of about 1.2 eV, with 2 holes between them for every 15 atoms."]}, "run_times": {"this_property": ["The learned potential PET-OMat, first guess at the structure, which DFT may not use (15 atoms): 13 s on 4 vCPUs (AMD EPYC).", "The learned potential PET-OMat, screening and relaxations of candidate slabs, 4 runs: from 76 s (at most 96 atoms, 1 face) to 4.3 min (at most 96 atoms, 15 faces) on 16 vCPUs, summing to 9.3 min.", "r²SCAN relaxation in a fixed cell, 4 runs (spin-polarised, cell with vacuum): from 3.2 min (45 atoms, 24 k-points, 5 steps) to 9.9 min (30 atoms, 36 k-points, 13 steps) on 16 vCPUs (AMD EPYC), summing to 25 min.", "r²SCAN single point, 8 runs (spin-polarised): from 99 s (15 atoms, 756 k-points) to 4.2 min (30 atoms, 81 k-points, cell with vacuum) on 16 vCPUs (AMD EPYC), summing to 22 min.", "Together these used 15 vCPU-hours.", "These runs were for 4 cuts of its faces together."]}}